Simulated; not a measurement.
{"formula": "Ca2MgTeO6", "space_group": "P2_1/c", "property": "electric field gradients and quadrupole couplings", "method": {"name": "r²SCAN", "program": "dft", "known_error": "In our tests on 74 crystals, 83 quadrupole couplings of various elements lay typically 10% from the measured ones, and within 25% four times in five, though small ones can be far off."}, "notes": ["The gradients are for atoms at rest. Vzz is the tensor's principal value of largest size. A coupling is the size of eQVzz/h, for the isotope's tabulated quadrupole moment Q (Stone, IAEA, INDC(NDS)-0833, 2021). A site's number counts its element's sites in the structure's order.", "Spin–orbit coupling is left out, which can move the gradients at and beside Te. In our tests it moved some heavy elements' by next to nothing, and Bi's in Bi₂Se₃ by over half.", "The remaining notes are on the crystal's structure and ground state.", "The gap in r²SCAN is typically 20 to 30% too narrow, by our tests."], "structure": {"cell": {"a": 5.431, "b": 5.558, "c": 9.436, "beta": 124.98}, "sites": [["Ca", "4e", 0.2371, 0.0487, 0.7487], ["Mg", "2a", 0, 0, 0], ["Te", "2d", 0.5, 0, 0.5], ["O", "4e", 0.171, 0.1962, 0.4562], ["O", "4e", 0.259, 0.7169, 0.4514], ["O", "4e", 0.3485, 0.0285, 0.26]], "relaxed_in": "r²SCAN", "starting_structure": "a calculated one from the Alexandria database"}, "values": {"sites": {"Ca": {"Vzz_1e21_V_per_m2": -2.35, "asymmetry": 0.23, "isotope": "43Ca", "quadrupole_coupling_size_MHz": 2.32, "highest_NQR_line_MHz": 0.493}, "Mg": {"Vzz_1e21_V_per_m2": -0.21, "asymmetry": 0.6, "Vzz_axis": "at 27° to its shortest bond (to O)", "isotope": "25Mg", "quadrupole_coupling_size_MHz": 0.994, "highest_NQR_line_MHz": 0.281}, "Te": {"Vzz_1e21_V_per_m2": -1.01, "asymmetry": 0.59}, "O1": {"Vzz_1e21_V_per_m2": 10.5, "asymmetry": 0.13, "isotope": "17O", "quadrupole_coupling_size_MHz": 6.49, "highest_NQR_line_MHz": 1.94}, "O2": {"Vzz_1e21_V_per_m2": 10.6, "asymmetry": 0.13, "isotope": "17O", "quadrupole_coupling_size_MHz": 6.56, "highest_NQR_line_MHz": 1.96}, "O3": {"Vzz_1e21_V_per_m2": 10.6, "asymmetry": 0.04, "isotope": "17O", "quadrupole_coupling_size_MHz": 6.55, "highest_NQR_line_MHz": 1.97}}}, "ground_state": {"method": "r²SCAN", "program": "dft", "energy_above_hull_meV_per_atom": 0, "magnetic_order": "none"}, "run_times": {"this_property": ["r²SCAN single point with electric field gradients (20 atoms, 168 k-points): 9 s on 16 vCPUs (AMD EPYC)."]}}